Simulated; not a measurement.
{"formula": "Ni12IrPt3", "space_group": "P4/mmm", "property": "plasma frequency and Fermi velocity", "method": {"name": "r²SCAN", "program": "The DFT code and BoltzTraP2 26.3.1", "known_error": "In our tests on 28 metals, its plasma frequencies missed the measured ones by 13% in the median and were mostly too high, most of all in the magnets Fe and FeSn, at 1.7 and 2.6 times the measured."}, "notes": ["BoltzTraP2 interpolated the bands from 4752 irreducible k-points. The sums over the Fermi surface are at 300 K, without spin–orbit coupling. The plasma frequency is Drude's, unscreened. All electrons are taken to have one mean free path λ, which isn't calculated. Correlations that make electrons heavier are left out.", "These are the figures of the magnetic order that is given, and can change much with that order.", "The remaining notes are on the crystal's structure and ground state.", "The magnetic orders were compared without spin–orbit coupling, which is strong on Ir, and can change which is lowest.", "r²SCAN can give a metal moments that are too large, or that the real one lacks, and can choose the wrong order."], "structure": {"cell": {"a": 3.617, "c": 14.479}, "sites": [["Ni", "1a", 0, 0, 0], ["Ni", "1b", 0, 0, 0.5], ["Ni", "2g", 0, 0, 0.2481], ["Ni", "4i", 0, 0.5, 0.1227], ["Ni", "4i", 0, 0.5, 0.3745], ["Ir", "1c", 0.5, 0.5, 0], ["Pt", "1d", 0.5, 0.5, 0.5], ["Pt", "2h", 0.5, 0.5, 0.25]], "relaxed_in": "r²SCAN", "starting_structure": "a calculated one from the Alexandria database"}, "values": {"plasma_frequency_eV": 5.64, "rms_fermi_velocity_1e5_m_per_s": 3.33, "resistivity_times_mean_free_path_1e-16_ohm_m2": 7.3, "lowest_plasma_frequency_eV": 5.45, "highest_plasma_frequency_eV": 5.73, "resistivity_times_mean_free_path_along_best_axis_1e-16_ohm_m2": 6.83, "resistivity_times_mean_free_path_along_worst_axis_1e-16_ohm_m2": 8.46, "spin_polarisation_of_current_percent": 44}, "ground_state": {"method": "r²SCAN", "program": "dft", "energy_above_hull_meV_per_atom": 10, "magnetic_order": "ferromagnetic"}, "notes_on_the_results": {"notes": ["The plasma frequency is 5.73 eV in the ab plane and 5.45 along c, with a root mean square of 5.64.", "The resistivity times λ is 6.83 × 10⁻¹⁶ Ω m² in the ab plane and 8.46 along c, with a harmonic mean of 7.30.", "The mean plasma frequency is 4.79 eV for the majority spin and 2.97 eV for the minority spin, which add in squares. In these sums the two spins have 0.16 and 1.14 states per eV and atom, with root-mean-square velocities of 7.99 and 1.88 × 10⁵ m/s. With one relaxation time, the current's spin polarisation is 44%, in favour of the majority spin."]}, "run_times": {"this_property": ["r²SCAN single point with band energies, 45 runs (16 atoms, 1,176 k-points, spin-polarised): from 81 s (bands at 160 k-points) to 3.7 min (bands at 150 k-points) on 16 vCPUs, summing to 90 min.", "BoltzTraP2, band interpolation and Boltzmann transport, 5 runs (16 atoms): from 29 s (39 bands, 56 irreducible k-points) to 55 s (38 bands, 1,755 irreducible k-points) on 4 vCPUs (AMD EPYC), summing to 3.4 min.", "BoltzTraP2, band interpolation and Boltzmann transport (16 atoms, 40 bands, 4,752 irreducible k-points): 2.6 min on 32 vCPUs (AMD EPYC).", "Together these used 26 vCPU-hours."]}}